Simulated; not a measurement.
{"formula": "LiBaAs", "space_group": "P-6m2", "property": "Seebeck coefficient against doping and temperature", "of": {"carriers": "holes"}, "method": {"name": "Boltzmann equation at a constant relaxation time, on r²SCAN's bands with spin–orbit coupling and without rVV10", "program": "The DFT code and BoltzTraP2 26.3.1", "known_error": "In our tests on 18 doped crystals with gaps under 1 eV in r²SCAN, it missed 76 measured coefficients by 24 μV/K in the median, and nine in ten by under 100."}, "notes": ["BoltzTraP2 interpolated the bands from 143 k-points that symmetry leaves distinct, and misses further points near the edges by about 1 meV.", "Each mass is that of one parabolic band with as many holes and the same conductivity or Seebeck coefficient. Those are of the holes alone, and count the undoped crystal's own among them.", "The values without an axis are for grains of all orientations side by side.", "While one sign of carrier conducts, the coefficient depends on how the relaxation time changes with energy, and not on its length. The second set of values has scattering in proportion to the density of states, which in doped crystals missed measurements by more, nearly always falling short, and sometimes had the wrong sign.", "Doping only moves the Fermi level in the static crystal's bands, which is crude at 10²¹ per cm³. Phonon drag and polarons are left out, and whether the crystal can be so doped or so heated isn't calculated.", "The remaining notes are on the crystal's structure and ground state.", "A real form can lie above another if it is made at high pressure or temperature. DFT can also misrank two forms, as r²SCAN puts rutile above anatase, and hcp Co above bcc."], "caution": "Some of these results are doubtful; see the notes after them.", "values": {"net_doping_per_cm3": [1e+18, 1e+19, 1e+20, 1e+21], "seebeck_coefficient_microvolt_per_K": {"300 K": [421, 232, 96, 38], "600 K": [545, 350, 179, 78], "900 K": [590, 437, 253, 122]}, "seebeck_coefficient_with_scattering_by_density_of_states_microvolt_per_K": {"300 K": [351, 164, 21, -18], "600 K": [451, 256, 81, -17], "900 K": [431, 327, 141, 3]}, "seebeck_coefficient_by_axis_microvolt_per_K": {"a": {"300 K": [442, 256, 141, 62], "600 K": [609, 415, 242, 117], "900 K": [646, 508, 320, 166]}, "c": {"300 K": [418, 228, 85, 21], "600 K": [528, 333, 159, 48], "900 K": [568, 408, 222, 85]}}, "conductivity_over_relaxation_time_1e18_per_ohm_m_s": {"300 K": [0.094, 0.9, 7.1, 34], "600 K": [0.068, 0.67, 5.7, 31], "900 K": [0.049, 0.46, 4.2, 26]}, "conductivity_over_relaxation_time_by_axis_1e18_per_ohm_m_s": {"a": {"300 K": [0.02, 0.2, 2.0, 22], "600 K": [0.021, 0.21, 2.1, 20], "900 K": [0.021, 0.2, 2.0, 18]}, "c": {"300 K": [0.24, 2.3, 17, 59], "600 K": [0.16, 1.6, 13, 52], "900 K": [0.11, 1.0, 8.7, 43]}}, "undoped_seebeck_coefficient_microvolt_per_K": {"600 K": -106, "900 K": -6}, "undoped_seebeck_coefficient_with_scattering_by_density_of_states_microvolt_per_K": {"600 K": -523, "900 K": -293}, "undoped_seebeck_coefficient_by_axis_microvolt_per_K": {"a": {"600 K": -265, "900 K": -111}, "c": {"600 K": -55, "900 K": 43}}, "undoped_conductivity_over_relaxation_time_1e18_per_ohm_m_s": {"600 K": 0.00034, "900 K": 0.016}, "undoped_conductivity_over_relaxation_time_by_axis_1e18_per_ohm_m_s": {"a": {"600 K": 0.00013, "900 K": 0.0077}, "c": {"600 K": 0.00077, "900 K": 0.032}}, "undoped_carriers_of_each_sign_per_cm3": {"600 K": 2100000000000000.0, "900 K": 1.7e+17}, "fermi_level_below_the_valence_band_top_eV": {"300 K": [-0.06, 0.01, 0.11, 0.3], "600 K": [-0.19, -0.07, 0.07, 0.27], "900 K": [-0.37, -0.19, 0.0, 0.23]}, "conductivity_mass_in_electron_masses": {"300 K": [0.3, 0.31, 0.4, 0.82], "600 K": [0.41, 0.42, 0.49, 0.91], "900 K": [0.6, 0.61, 0.67, 1.1]}, "seebeck_mass_in_electron_masses": {"300 K": [0.57, 0.58, 0.73, 1.3], "600 K": [0.74, 0.76, 0.86, 1.4], "900 K": [0.99, 1.0, 1.1, 1.5]}, "highest_power_factor_over_relaxation_time_1e10_W_per_m_K2_s": {"300 K": 6.5, "600 K": 20, "900 K": 39}, "doping_at_that_power_factor_per_cm3": {"300 K": 1e+20, "600 K": 3e+20, "900 K": 1e+21}, "seebeck_coefficient_at_that_power_factor_microvolt_per_K": {"300 K": 85, "600 K": 121, "900 K": 122}, "with_a_coefficient_of_at_least_100_microvolt_per_K": {"highest_power_factor_over_relaxation_time_1e10_W_per_m_K2_s": {"300 K": 6.5}, "doping_at_that_power_factor_per_cm3": {"300 K": 9e+19}, "seebeck_coefficient_at_that_power_factor_microvolt_per_K": {"300 K": 101}}, "gap_of_these_bands_eV": 0.97}, "structure": {"cell": {"a": 4.506, "c": 4.571}, "sites": [["Li", "1a", 0, 0, 0], ["Ba", "1d", "1/3", "2/3", 0.5], ["As", "1e", "2/3", "1/3", 0]], "relaxed_in": "r²SCAN+rVV10", "starting_structure": "a calculated one from the Materials Project"}, "ground_state": {"method": "r²SCAN+rVV10", "program": "dft", "energy_above_hull_meV_per_atom": 44, "magnetic_order": "none"}, "notes_on_the_results": {"notes": ["The undoped crystal's own electrons and holes change the coefficient by 10 μV/K or more up to 10¹⁸ per cm³ at 900 K, and the second set's often at heavier doping and lower temperature too. Those values hang on the gap, and on giving electrons and holes the same relaxation time. r²SCAN usually makes a gap too narrow. HSE06 gives these bands a gap of 1.20 eV.", "The bands have a gap of 0.97 eV, against a gap of 0.99 eV without spin–orbit coupling.", "Within 0.3 eV of their top, the valence bands have maxima at Γ (one valley), at A (one valley, 0.11 eV lower) and at A (one valley, 0.27 eV lower). Valleys with a barrier of under 15 meV between them count as one.", "The undoped values hang on the gap, and the coefficient above all on the assumption that electrons and holes have the same relaxation time. At 600 K they hold only for a perfect crystal, since a real one's defects can outnumber so few carriers. At 300 K the gap is too wide for the sums to give them.", "The highest power factor is sought among the dopings of 10¹⁷ to 10²¹ per cm³ that give the coefficient the carriers' own sign, and leave the Fermi level within 0.5 eV of the gap. At 900 K it is still rising at one of those limits. At 300 K its coefficient is under 100 μV/K in size, so the carriers' own conduction of heat would leave a poor thermoelectric.", "The remaining notes are on the crystal's structure and ground state.", "The crystal lies 44 meV per atom above another structure of this formula, one built by analogy with a form of LiBaP, in space group P6_3/mmc.", "At its size, the gap in r²SCAN+rVV10 is typically 20 to 40% too narrow, by our tests, and can be under half the real one."]}, "run_times": {"this_property": ["r²SCAN single point, 2 runs (3 atoms): 7 s (5×5×5 k-mesh) and 7 s (8×8×8 k-mesh) on 4 vCPUs (AMD EPYC).", "r²SCAN single point with band energies, 2 runs (3 atoms, 7×7×7 k-mesh): 7 s (bands at 3 k-points) and 11 s (bands at 133 k-points) on 4 vCPUs (AMD EPYC).", "r²SCAN+SOC single point with band energies, 4 runs (3 atoms, 7×7×7 k-mesh): from 11 s (bands at 20 k-points) to 19 s (bands at 76 k-points) on 4 vCPUs (AMD EPYC), summing to 59 s.", "BoltzTraP2, band interpolation and Boltzmann transport (3 atoms, 8 bands, 143 irreducible k-points): 24 s on 4 vCPUs (AMD EPYC).", "BoltzTraP2, band interpolation and search for valleys (3 atoms, 8 bands, 143 irreducible k-points): 20 s on 4 vCPUs (AMD EPYC).", "Together these used 9.0 vCPU-minutes."]}}